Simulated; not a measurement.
{"formula": "CaAg2GeSe4", "space_group": "I222", "property": "spin–orbit splittings at the band edges", "method": {"name": "r²SCAN with spin–orbit coupling", "program": "dft", "known_error": "In our tests on 11 semiconductors with no atom heavier than tellurium, r²SCAN's split-off energies were typically 5% under the measured ones (in Carrier and Wei, arXiv:cond-mat/0403409), while its gaps are usually too narrow, and its spin splittings have had only one test against measurement (Sakano et al., arXiv:1205.3005)."}, "notes": ["The bands, and so the gap, were made self-consistent with spin–orbit coupling, with no atom moved.", "Coordinates of k are in the reciprocal axes of the conventional cell.", "The remaining notes are on the crystal's structure and ground state.", "r²SCAN+rVV10 puts Cu's and Ag's filled d levels too high, so such a compound's gap is typically 0.6 to 1.1 eV too narrow, and can close."], "caution": "Some of these results are doubtful; see the notes after them.", "values": {"r²SCAN_gap_without_the_coupling_eV": 0.2, "r²SCAN_gap_with_the_coupling_eV": 0.2, "valence_top_at": "zone-boundary point k = (0, 0, 1)", "conduction_bottom_at": "Γ", "valence_spin_splitting_meV": 0, "valence_spin_splitting_coefficient_α_eV_Å": 0.11, "conduction_spin_splitting_meV": 0, "conduction_spin_splitting_coefficient_α_eV_Å": 0.05}, "structure": {"cell": {"a": 7.121, "b": 7.367, "c": 7.431}, "sites": [["Ag", "4g", 0, 0.2997, 0], ["Ca", "2b", 0.5, 0, 0], ["Ge", "2c", 0, 0, 0.5], ["Se", "8k", 0.191, 0.1847, 0.3157]], "relaxed_in": "r²SCAN+rVV10", "starting_structure": "a calculated one, made by putting other elements into a structure from the Materials Project or the Crystallography Open Database and relaxing it with the learned potential PET-OMat"}, "ground_state": {"method": "r²SCAN+rVV10", "program": "dft", "energy_above_hull_meV_per_atom": 45, "magnetic_order": "none"}, "notes_on_the_results": {"notes": ["r²SCAN's gap with the coupling, 0.20 eV, is well under HSE06's with spin–orbit coupling, 0.62, which can make the spin splittings many times too large.", "Without the coupling, neither edge is a threefold level that lies clear of the other bands, so no split-off energy is given.", "Spins at the valence edge: the band's two branches lie within 1 meV of each other. Near the zone-boundary point k = (0, 0, 1) they part by 2αk, with a linear coefficient α of 0.11 eV Å across [1 0 0] and 0.08 along it. The spins point towards the point or away from it, in a radial pattern, one way where k lies along [1 0 0] and the other way where it lies across that. Their component along any one axis makes up at most 42% of their squared length, with each direction of k weighted by its splitting squared. Rashba's pattern makes up 0% of the spins' squared length, with the same weights.", "Spins at the conduction edge: the band's two branches lie within 1 meV of each other. Near Γ they part by 2αk, with a linear coefficient α of 0.05 eV Å along [1 0 0] and next to nothing across it. The spins keep mostly to one axis, along [1 0 0]. Their component along it makes up 92% of their squared length, with each direction of k weighted by its splitting squared. Rashba's pattern makes up 0% of the spins' squared length, with the same weights."]}, "run_times": {"this_property": ["r²SCAN single point, 2 runs (8 atoms): 10 s (45 k-points) and 19 s (192 k-points) on 4 vCPUs (AMD EPYC).", "r²SCAN single point with band energies, 2 runs (8 atoms, 108 k-points): 15 s (bands at 8 k-points) and 37 s (bands at 102 k-points) on 4 vCPUs (AMD EPYC).", "r²SCAN+SOC single point with band energies (8 atoms, 72 k-points, with a search for the band edges over many further k-points): 43 s on 16 vCPUs (AMD EPYC).", "Together these used 17 vCPU-minutes."]}}